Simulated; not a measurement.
{"formula": "Mg2Ir5SiB2", "space_group": "P4/mbm", "property": "relaxed structure and formation energy", "method": {"name": "r²SCAN", "program": "our DFT code", "known_error": "On alloys and other crystals with few anions or none in our tests, it missed measured formation enthalpies by 0.05 eV per atom and volumes by 1.5% on average. Its competing phases and elements may have used one too. Put on one zero, their energies agreed within 0.13 meV per atom in nine of ten, but about one magnetic run in fifty ended in another state."}, "notes": ["A learned potential took the relaxation's first steps, and DFT finished it. No distortion of lower symmetry was looked for, except any that an order of spins or orbitals brings, so the crystal may be unstable against one.", "The values with spin–orbit coupling rest on a further run, with no atom moved. All the others leave it out. In our tests on six compounds, our DFT code and VASP differed by 0.01 eV per atom on average in the coupling's effect on the formation energy.", "The hull is built from a list of measured and predicted phases of these elements, in the same method. Most of those were relaxed by a learned potential and then loosely by DFT, which in a few left the potential's cell as it was.", "In our tests the cohesive energies of 22 transition metals missed by 0.4 eV per atom on average, and a compound carries its elements' errors in proportion.", "The states at the Fermi level are averaged over about 0.1 eV.", "A label such as Ir1 counts that element's sites, in the structure's order.", "Our list of phases has no other structure of this formula, so none was compared."], "values": {"formation_energy_eV_per_atom": -0.652, "energy_above_hull_meV_per_atom": 0, "cohesive_energy_eV_per_atom": 6.26, "band_gap_eV": 0.0, "states_at_fermi_level_per_eV_per_atom": 0.12, "unenhanced_sommerfeld_coefficient_mJ_per_K2_per_mol_of_atoms": 0.27, "density_g_per_cm3": 13.95, "volume_Å3_per_atom": 12.61, "magnetic_order": "none", "formation_energy_with_spin_orbit_eV_per_atom": -0.628, "band_gap_with_spin_orbit_eV": 0.0, "states_at_fermi_level_with_spin_orbit_per_eV_per_atom": 0.12, "dimensions_of_bonding": 3, "is_polar": false, "nearest_neighbours_Å": {"Ir–B": 2.17, "Ir–Si": 2.52, "Mg–B": 2.63}, "neighbours": {"Mg": "3 B (1 at 2.63 and 2 at 2.85 Å), 10 Ir (2 at 2.73, 4 at 2.79 and 4 at 2.93 Å) and 2 Mg at 2.89 Å", "Ir1": "4 B at 2.20 Å, 4 Mg at 2.73 Å and 6 Ir (4 at 2.80 and 2 at 2.89 Å)", "Ir2": "2 B at 2.17 Å (84° apart), 2 Si at 2.52 Å, 4 Mg (2 at 2.79 and 2 at 2.93 Å) and 6 Ir (1 at 2.80, 3 at 2.89 and 2 at 2.92 Å)", "Si": "8 Ir at 2.52 Å and 2 Si at 2.89 Å", "B": "6 Ir (4 at 2.17 and 2 at 2.20 Å) and 3 Mg (1 at 2.63 and 2 at 2.85 Å)"}, "shortest_distances_of_other_pairs_Å": {"Mg–Si": 3.45}, "lowest_mixture_of_other_formulas": [{"formula": "Mg6Ir11B6", "space_group": "Pmmm", "share_of_atoms": 0.674, "formation_energy_eV_per_atom": -0.522, "structure_is_by_analogy": true}, {"formula": "Ir3Si2", "space_group": "P-3m1", "share_of_atoms": 0.199, "formation_energy_eV_per_atom": -0.68, "structure_is_by_analogy": true}, {"formula": "Mg10Ir19B16", "space_group": "I-43m", "share_of_atoms": 0.068, "formation_energy_eV_per_atom": -0.521, "structure_is_from": "the Materials Project"}, {"formula": "Mg4Ir13Si9", "space_group": "Pmmn", "share_of_atoms": 0.059, "formation_energy_eV_per_atom": -0.713, "structure_is_by_analogy": true}], "energy_above_that_mixture_meV_per_atom": -87}, "measured": ["Measured at an unlisted temperature: a = 9.317 Å and c = 2.894 Å (Jung and Schiffer, Zeitschrift für anorganische und allgemeine Chemie, 1990; COD 1510729). The relaxed volume is 0.4% larger. In the measured cell, the relaxed fractional coordinates put every atom within 0.02 Å of its measured place.", "Measured: volume 12.56 Å³/atom (diffraction)."], "structure": {"cell": {"a": 9.336, "c": 2.893}, "sites": [["Mg", "4g", 0.1749, 0.6749, 0], ["Ir", "2c", 0, 0.5, 0.5], ["Ir", "8j", 0.0723, 0.2092, 0.5], ["Si", "2a", 0, 0, 0], ["B", "4g", 0.3741, 0.8741, 0]], "relaxed_in": "r²SCAN", "before_relaxation": {"source": "a measured one from the Crystallography Open Database", "space_group": "P4/mbm", "cell": {"a": 9.317, "c": 2.894}, "sites": [["Mg", "4g", 0.176, 0.676, 0], ["Ir", "2c", 0, 0.5, 0.5], ["Ir", "8j", 0.0708, 0.2104, 0.5], ["Si", "2a", 0, 0, 0], ["B", "4g", 0.374, 0.874, 0]]}}, "notes_on_the_results": {"notes": ["The formation energy is relative to hcp Mg, fcc Ir, diamond Si and α-rhombohedral B.", "The relaxed crystal is itself among the listed phases, one from the Materials Project, and the Materials Project or the COD lists a sample in its space group.", "No lower state came from starting with parallel spins."]}, "run_times": {"relaxation_and_ground_state": ["Our DFT code, r²SCAN single point, 4 runs (20 atoms): from 14 s (126 k-points, light settings) to 26 s (126 k-points, spin-polarised, light settings) on 4 vCPUs (AMD EPYC), summing to 82 s.", "Our DFT code, r²SCAN single point (20 atoms, 352 k-points): 14 s on 16 vCPUs (AMD EPYC).", "Our DFT code, r²SCAN relaxation, 2 runs (20 atoms): 10 s (144 k-points, 5 steps) and 15 s (352 k-points, 3 steps) on 16 vCPUs (AMD EPYC).", "Our DFT code, r²SCAN single point with band energies (20 atoms, 162 k-points, bands at 120 k-points): 16 s on 16 vCPUs (AMD EPYC).", "Our DFT code, r²SCAN single point with density of states (20 atoms, 90 k-points, 720-point k-mesh for the density of states): 10 s on 16 vCPUs (AMD EPYC).", "Our DFT code, r²SCAN+SOC single point with density of states (20 atoms, 90 k-points, 720-point k-mesh for the density of states): 44 s on 16 vCPUs (AMD EPYC).", "Together these used 35 vCPU-minutes."]}}